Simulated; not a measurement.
{"formula": "Ca2IrPt3Ge4", "space_group": "P-4m2", "property": "relaxed structure and formation energy", "method": {"name": "r²SCAN", "program": "our DFT code", "known_error": "On alloys and other crystals with few anions or none in our tests, it missed measured formation enthalpies by 0.05 eV per atom and volumes by 1.5% on average. Its competing phases and elements may have used any of our builds. Put on one zero, their energies agreed within 0.13 meV per atom in nine of ten, but about one magnetic run in fifty ended in another state."}, "notes": ["A learned potential took the relaxation's first steps, and DFT finished it. No distortion of lower symmetry was looked for, except any that an order of spins or orbitals brings, so the crystal may be unstable against one.", "The values with spin–orbit coupling rest on a further run, with no atom moved. All the others leave it out. In our tests on six compounds, our DFT code and VASP differed by 0.01 eV per atom on average in the coupling's effect on the formation energy.", "The hull is built from a list of measured and predicted phases of these elements, in the same method. Most of those were relaxed by a learned potential and then loosely by DFT, which in a few left the potential's cell as it was.", "In our tests the cohesive energies of 22 transition metals missed by 0.4 eV per atom on average, and a compound carries its elements' errors in proportion.", "The states at the Fermi level are averaged over about 0.1 eV.", "A label such as Pt1 counts that element's sites, in the structure's order.", "The formation energy is relative to fcc Ca, fcc Ir, fcc Pt and diamond Ge.", "Our list of phases has no other structure of this formula, so none was compared."], "values": {"formation_energy_eV_per_atom": -0.814, "energy_above_hull_meV_per_atom": 9, "cohesive_energy_eV_per_atom": 5.2, "band_gap_eV": 0.0, "states_at_fermi_level_per_eV_per_atom": 0.31, "unenhanced_sommerfeld_coefficient_mJ_per_K2_per_mol_of_atoms": 0.73, "density_g_per_cm3": 10.39, "volume_Å3_per_atom": 18.35, "magnetic_order": "none", "formation_energy_with_spin_orbit_eV_per_atom": -0.798, "band_gap_with_spin_orbit_eV": 0.0, "states_at_fermi_level_with_spin_orbit_per_eV_per_atom": 0.32, "dimensions_of_bonding": 3, "is_polar": false, "nearest_neighbours_Å": {"Pt–Ge": 2.46, "Ir–Ge": 2.51, "Ca–Pt": 3.19}, "neighbours": {"Ca": "6 Pt (4 at 3.19 and 2 at 3.37 Å), 8 Ge (4 at 3.20 and 4 at 3.36 Å) and 2 Ir at 3.37 Å", "Ir": "4 Ge at 2.51 Å, 4 Pt at 2.95 Å and 4 Ca at 3.37 Å", "Pt1": "4 Ge at 2.51 Å, 4 Ir at 2.95 Å and 4 Ca at 3.37 Å", "Pt2": "5 Ge (1 at 2.46 and 4 at 2.52 Å) and 4 Ca at 3.19 Å", "Ge1 and Ge2": "4 Pt at 2.52 Å, 4 Ge at 2.95 Å and 4 Ca at 3.36 Å [distorted cuboctahedron]", "Ge3": "3 Pt (1 at 2.46 and 2 at 2.51 Å), 2 Ir at 2.51 Å and 4 Ca at 3.20 Å"}, "lowest_mixture_of_other_formulas": [{"formula": "CaPt2Ge2", "space_group": "P2_1/c", "share_of_atoms": 0.5, "formation_energy_eV_per_atom": -0.848, "structure_is_from": "OQMD"}, {"formula": "CaIrPtGe2", "space_group": "P4/nmm", "share_of_atoms": 0.5, "formation_energy_eV_per_atom": -0.799, "structure_is_by_analogy": true}], "energy_above_that_mixture_meV_per_atom": 9}, "structure": {"cell": {"a": 4.168, "c": 10.562}, "sites": [["Ca", "2g", 0, 0.5, 0.2509], ["Ir", "1a", 0, 0, 0], ["Pt", "1b", 0.5, 0.5, 0], ["Pt", "2g", 0, 0.5, 0.6343], ["Ge", "1c", 0.5, 0.5, 0.5], ["Ge", "1d", 0, 0, 0.5], ["Ge", "2g", 0, 0.5, 0.8673]], "relaxed_in": "r²SCAN", "before_relaxation": {"source": "a calculated one from the Alexandria database", "space_group": "P-4m2", "cell": {"a": 4.186, "c": 10.754}, "sites": [["Ca", "2g", 0, 0.5, 0.2503], ["Ir", "1a", 0, 0, 0], ["Pt", "1b", 0.5, 0.5, 0], ["Pt", "2g", 0, 0.5, 0.6369], ["Ge", "1c", 0.5, 0.5, 0.5], ["Ge", "1d", 0, 0, 0.5], ["Ge", "2g", 0, 0.5, 0.8674]]}}, "notes_on_the_results": {"notes": ["No lower state came from starting with parallel spins."]}, "run_times": {"relaxation_and_ground_state": ["The learned potential PET-MAD, first guess at the structure, which DFT may not use (10 atoms): 14 s on 4 vCPUs (AMD EPYC).", "Our DFT code, r²SCAN single point, 5 runs (10 atoms): from 9 s (196 k-points, light settings) to 27 s (486 k-points) on 4 vCPUs (AMD EPYC), summing to 95 s.", "Our DFT code, r²SCAN relaxation (10 atoms, 196 k-points, 5 steps): 26 s on 4 vCPUs (AMD EPYC).", "Our DFT code, r²SCAN relaxation (10 atoms, 486 k-points, 5 steps): 19 s on 16 vCPUs (AMD EPYC).", "Our DFT code, r²SCAN single point with band energies (10 atoms, 256 k-points, bands at 126 k-points): 15 s on 16 vCPUs (AMD EPYC).", "Our DFT code, r²SCAN single point with density of states (10 atoms, 147 k-points, 1,176-point k-mesh for the density of states): 37 s on 4 vCPUs (AMD EPYC).", "Our DFT code, r²SCAN+SOC single point with density of states (10 atoms, 147 k-points, 1,176-point k-mesh for the density of states): 40 s on 16 vCPUs (AMD EPYC).", "Together these used 31 vCPU-minutes."]}}